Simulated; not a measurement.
{"formula": "In7GaP8", "space_group": "F-43m", "property": "Pockels effect", "method": {"name": "r²SCAN perturbation theory for χ⁽²⁾, the Raman tensors and the Born charges, and r²SCAN+rVV10 finite displacements for the vibrations at Γ, in a clamped cell at 0 K and at low optical frequency", "program": "The DFT code, with our own scripts for combining those by Veithen, Gonze and Ghosez's formula", "known_error": "In our tests on three crystals whose gaps in r²SCAN are under 1.5 eV, CdSe's r was 0.9 times the measured one, GaAs's 1.4 times, and CuCl's had the wrong sign."}, "notes": ["r is in Voigt's notation, with x, y and z along a, b and c. Symmetry gives the entries that aren't listed, and all change sign in the inverted crystal.", "Each largest value is over all polarisations of the light and directions of the field. The field's sense, which isn't given, is the one that makes r positive, and its parts' signs follow that.", "A field E changes the refractive index n by −n³rE/2.", "A direction in square brackets is a lattice vector's."], "caution": "The crystal's structure or ground state is in some doubt; see the notes after the results.", "structure": {"cell": {"a": 11.661}, "sites": [["In", "4a", 0, 0, 0], ["In", "24g", 0.0004, 0.25, 0.25], ["Ga", "4b", 0.5, 0.5, 0.5], ["P", "16e", 0.3804, 0.3804, 0.3804], ["P", "16e", 0.875, 0.875, 0.875]], "relaxed_in": "r²SCAN+rVV10", "starting_structure": "an ordered model of a disordered alloy, made by putting other elements into a structure from the Materials Project or the Crystallography Open Database and relaxing it with the learned potential PET-OMat"}, "values": {"largest_r_pm_per_V": 2.49, "largest_n3r_pm_per_V": 74.9, "largest_n3r_over_the_permittivity_along_the_field_pm_per_V": 5.99, "of_the_largest_r": {"light_polarised": "along [111]", "field": "along [111]", "electrons_part_pm_per_V": 3.37, "ions_part_pm_per_V": -0.88, "clamped_permittivity_along_the_field": 12.5, "vibrations_that_give_most": [{"frequency_cm-1": 305, "part_pm_per_V": -0.88, "kinetic_energy": "76% on P and 15% on In"}]}, "r_pm_per_V": {"r41": 2.16}, "electrons_parts_pm_per_V": {"r41": 2.92}, "ions_parts_pm_per_V": {"r41": -0.76}, "refractive_index": 3.108}, "ground_state": {"method": "r²SCAN+rVV10", "program": "dft", "energy_above_hull_meV_per_atom": 14, "magnetic_order": "none"}, "notes_on_the_results": {"notes": ["The electrons' response keeps r²SCAN's own gap, which is about 1.0 eV on its k-mesh, though a mesh can miss the band edges. The cell is clamped, as above its acoustic resonances, so the part that a piezoelectric strain adds is left out.", "The product n³r is largest for about the same light and field as r.", "The ratio of n³r to the clamped permittivity along the field is largest for about the same light and field as r.", "The remaining notes are on the crystal's structure and ground state.", "At its size, the gap in r²SCAN+rVV10 is typically 20 to 40% too narrow, by our tests, and can be under half the real one."]}, "run_times": {"this_property": ["r²SCAN DFPT Raman tensors and χ⁽²⁾ with their ground state (16 atoms, 3×3×3 k-mesh, 7×7×7 k-mesh for the density and further k-points of its own for the field's response): 4.1 min on 16 vCPUs (AMD EPYC).", "r²SCAN+rVV10 finite-difference Γ-point phonons with their ground state (16 atoms, 4×4×4 k-mesh): 44 s on 16 vCPUs (AMD EPYC).", "r²SCAN DFPT permittivity and Born charges with their ground state (16 atoms, 4×4×4 k-mesh, 6×6×6 k-mesh for the density and further k-points of its own for the field's response): 37 s on 16 vCPUs (AMD EPYC).", "Together these used 88 vCPU-minutes."]}}